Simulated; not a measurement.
{"formula": "Sc3AsO7", "space_group": "C222_1", "property": "relaxed structure and formation energy", "method": {"name": "r²SCAN", "program": "dft", "known_error": "On oxides and halides in our tests, it missed measured formation enthalpies by 0.07 eV per atom and volumes by 1% on average. Its competing phases and elements may have used any of our builds. Put on one zero, their energies agreed within 0.13 meV per atom in nine of ten, but about one magnetic run in fifty ended in another state."}, "notes": ["A learned potential took the relaxation's first steps, and DFT finished it. No distortion of lower symmetry was looked for, except any that an order of spins or orbitals brings, so the crystal may be unstable against one.", "The hull is built from a list of measured and predicted phases of these elements, in the same method. Most of those were relaxed by a learned potential and then loosely by DFT, which in a few left the potential's cell as it was.", "In our tests the cohesive energies of 22 transition metals missed by 0.4 eV per atom on average, and a compound carries its elements' errors in proportion.", "A label such as Sc1 counts that element's sites, in the structure's order.", "The formation energy is relative to hcp Sc (ferromagnetic in r²SCAN, unlike the real metal; the moments lower that metal by about 40 meV per Sc atom), black As (not its usual form) and O₂ molecules.", "Our list of phases has no other structure of this formula, so none was compared.", "The gap in r²SCAN is typically 20 to 30% too narrow, by our tests."], "structure": {"cell": {"a": 6.989, "b": 9.729, "c": 6.885}, "sites": [["Sc", "4a", 0.0318, 0, 0], ["Sc", "8c", 0.2326, 0.268, 0.7546], ["As", "4a", 0.5018, 0, 0], ["O", "4b", 0, 0.1285, 0.25], ["O", "4b", 0, 0.5646, 0.25], ["O", "4b", 0, 0.8576, 0.25], ["O", "8c", 0.1806, 0.3718, 0.0362], ["O", "8c", 0.1964, 0.3775, 0.4708]], "relaxed_in": "r²SCAN", "before_relaxation": {"source": "a calculated one from the Alexandria database", "space_group": "C222_1", "cell": {"a": 7.068, "b": 9.832, "c": 6.961}, "sites": [["Sc", "4a", 0.0341, 0, 0], ["Sc", "8c", 0.2327, 0.2679, 0.755], ["As", "4a", 0.502, 0, 0], ["O", "4b", 0, 0.1284, 0.25], ["O", "4b", 0, 0.5667, 0.25], ["O", "4b", 0, 0.8575, 0.25], ["O", "8c", 0.1809, 0.3707, 0.0362], ["O", "8c", 0.1983, 0.3774, 0.4712]]}}, "values": {"formation_energy_eV_per_atom": -3.083, "energy_above_hull_meV_per_atom": 18, "cohesive_energy_eV_per_atom": 6.25, "band_gap_eV": 3.85, "gap_is_direct": false, "least_direct_gap_eV": 4.03, "density_g_per_cm3": 4.57, "volume_Å3_per_atom": 10.64, "magnetic_order": "none", "dimensions_of_bonding": 3, "is_polar": false, "nearest_neighbours_Å": {"As–O": 1.78, "Sc–O": 2.03}, "neighbours": {"Sc1": "8 O (6 at 2.14 to 2.25 and 2 at 2.76 Å) [distorted ScO₈ cube]", "Sc2": "7 O at 2.03 to 2.30 Å", "As": "6 O (2 at 1.78, 2 at 1.83 and 2 at 1.84 Å) [AsO₆ octahedron, angles 82 to 97°]", "O1 and O3": "4 Sc at 2.03 to 2.22 Å", "O2": "2 As at 1.83 Å (140° apart) and 2 Sc at 2.30 Å", "O4": "1 As at 1.78 Å and 3 Sc (1 at 2.12, 1 at 2.22 and 1 at 2.76 Å)", "O5": "1 As at 1.84 Å and 3 Sc (1 at 2.11, 1 at 2.24 and 1 at 2.25 Å)"}, "shortest_distances_of_other_pairs_Å": {"Sc–Sc": 3.25}, "lowest_mixture_of_other_formulas": [{"formula": "ScAsO4", "space_group": "I4_1/amd", "share_of_atoms": 0.545, "formation_energy_eV_per_atom": -2.471, "structure_is_from": "the Materials Project"}, {"formula": "Sc2O3", "space_group": "Ia-3", "share_of_atoms": 0.455, "formation_energy_eV_per_atom": -3.857, "structure_is_from": "the Materials Project"}], "energy_above_that_mixture_meV_per_atom": 18}, "notes_on_the_results": {"notes": ["Through its 8 O, Sc1 shares edges with 10 Sc and 2 As. Through its 7 O, Sc2 shares edges with 7 Sc and 2 As, and corners with 1 Sc and 2 As. Through its 6 O, As shares edges with 6 Sc, and corners with 4 Sc and 2 As (As–O–As 140°).", "The relaxed crystal is itself among the listed phases, one from Alexandria.", "No moments survive from a start with parallel spins.", "The band gap is indirect, from the zone-boundary point k = (0, 1, 0) to Γ. The least direct gap lies at the zone-boundary point k = (0, 1, 0). Here k is in the reciprocal axes of the conventional cell."]}, "run_times": {"relaxation_and_ground_state": ["The learned potential PET-MAD, first guess at the structure, which DFT may not use (22 atoms): 20 s on 4 vCPUs (AMD EPYC).", "r²SCAN single point, 2 runs (22 atoms): 29 s (48 k-points, spin-polarised) and 34 s (192 k-points) on 4 vCPUs (AMD EPYC).", "r²SCAN relaxation (22 atoms, 48 k-points, 6 steps): 13 s on 16 vCPUs (AMD EPYC).", "r²SCAN single point with band energies (22 atoms, 48 k-points, bands at 70 k-points): 13 s on 16 vCPUs (AMD EPYC).", "r²SCAN single point with band energies (22 atoms, 48 k-points, bands at 8 k-points): 18 s on 4 vCPUs (AMD EPYC).", "Together these used 14 vCPU-minutes."]}}